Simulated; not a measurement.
{"property": "binding energies and charge levels of a defect pair", "host": "anatase TiO₂", "formula": "TiO2", "space_group": "I4_1/amd", "defect": "Mg on a site of Ti next to Nb on a site of Ti", "symbol": "Mg_Ti–Nb_Ti", "method": "The defects' values and the gaps are calculated by DFT, and not measured. The main ones are the hybrid HSE06's, with r²SCAN's beside them where those were obtained. The program is the DFT code, a plane-wave PAW code, at 420 eV, with one mean-value k-point in each supercell. In every functional the cell is held at r²SCAN's lattice, and the host's sites and the distances between them are r²SCAN's. At each charge r²SCAN relaxed many starts in the small cell (sites, bonds made or broken, spins and random moves), and the best of those in the main cell. HSE06 then relaxed the best few at the charges that might be stable, with further starts where a carrier might settle on one atom. Charged cells have Kumagai and Oba's correction (Phys. Rev. B 89, 195205), by our own code, with the static permittivity. Band edges are the perfect crystal's in the same functional, a hybrid's from a coarse mesh plus r²SCAN's change to a fine one, and they aren't shifted to the measured gap. As a check of the size, r²SCAN's lowest structures were relaxed again in the large cell. There is no spin–orbit coupling, dispersion term or vibrational energy. Each run's spin is collinear and fixed. Open shells with no net spin were tried only on dangling bonds in a covalent crystal, or where some moments had turned over by themselves. Holes on separate anions were mostly tried only with parallel spins, so their net spin is undecided.", "known_error": "Against 60 measured levels of pairs, most of them in Si and none a deep one in an oxide, this method's HSE06 missed by 0.09 eV on average and by at most 0.42, so close levels or spins may be in the wrong order, and 14 of the 60 came out metastable or at or beyond a band's edge. Against 18 measured binding energies HSE06 missed by 0.21 eV on average and by at most 0.74, nearly always binding too strongly. Other functionals' values weren't checked against measurements. Levels in wide-gap oxides and nitrides are probably less sure, since they move with the share of exact exchange. The large cell moved about 95% of r²SCAN's levels and bindings by 0.09 eV or less, though it tends to move a layered host's further. Searching 61 defects again, with three times the random moves, found a lower state in HSE06 for 5 of them, by 0.2 to 0.5 eV, and at 7 of 183 stable charges.", "definitions": "The two parts are nearest neighbours of their kinds of site, and an interstitial lies beside its partner or on an atom beside it. A binding energy is the separate parts' energy less the pair's, so it's positive where they attract. At a fixed charge the parts share it in the cheapest way that their counted states allow, which may leave a hole (h⁺) or an electron (e⁻) to the crystal. At a given Fermi level each has its own stable charge, and electrons come and go at that level. A neutral defect is the lowest of its neutral state and its charged ones with their carriers given to the crystal, at the band's edge or self-trapped. Each charge has the lowest sites, shape and spin that were found for it, so a level may join states on unlike sites. Levels are thermodynamic. Stable charges, structures and unlabelled values are HSE06's. A level at or just beyond an edge is of a localised state, and may lie inside the real gap, above all where HSE06's is too narrow. Another functional's values are for the same charges, from its own valence band, and may lie outside its own gap. They're left out where no such state was obtained in it, or its lowest isn't counted. A state isn't counted if a carrier has over 30% of its weight spread on the far half of the atoms, so shallow, hydrogen-like levels are missing, and such a donor or acceptor shows as charged across the gap. Nor is one in which the host breaks down at an extreme charge, by joining its anions with more holes than the parts bring or by further atoms leaving their sites, though most that have a milder charge's shape do count, as do most pairs with v_O at +2. Such states weren't searched in full. A state's energy is its cell's less the perfect cell's, with its electrons exchanged at the valence band's top and no reservoir for its atoms. Its nearest atoms are in Å from its middle. An atom's moment is the spin in its share of the cell, which can be a neighbour's dangling bond's. A small v is a vacancy.", "notes_with_values_in_HSE06_unless_they_name_another_method": ["Some of these results are doubtful; see the notes after them."], "band_gap_eV": {"HSE06": 3.65, "r2SCAN": 2.53}, "binding_energies": {"at_fixed_charge": [{"reaction": "Mg_Ti(+1) + Nb_Ti(+1) → Mg_Ti–Nb_Ti(+2)", "doubt": "Undecided, since in HSE06 it would move by -0.3 eV with the rearranged states that aren't counted.", "binding_eV": {"HSE06": 0.0, "r2SCAN": 0.0, "r2SCAN_in_the_large_cell": 0.02}}, {"reaction": "Mg_Ti(0) + Nb_Ti(+1) → Mg_Ti–Nb_Ti(+1)", "binding_eV": {"HSE06": 0.04, "r2SCAN": 0.16, "r2SCAN_in_the_large_cell": 0.17}}, {"reaction": "Mg_Ti(-2) + Nb_Ti(+1) → Mg_Ti–Nb_Ti(-1)", "binding_eV": {"HSE06": 0.22, "r2SCAN": 0.21, "r2SCAN_in_the_large_cell": 0.22}}], "by_fermi_level_in_HSE06": [{"fermi_level": "the host's own trapped hole's", "reaction": "Mg_Ti(+2) + Nb_Ti(+1) + e⁻ → Mg_Ti–Nb_Ti(+2)", "doubt": "Undecided, since in HSE06 it would move by -1.3 eV with the rearranged states that aren't counted.", "binding_eV": {"HSE06": -0.05}}, {"fermi_level": "mid-gap", "reaction": "Mg_Ti(-2) + Nb_Ti(+1) → Mg_Ti–Nb_Ti(-1)", "binding_eV": {"HSE06": 0.22}}, {"fermi_level": "the conduction band's bottom", "reaction": "Mg_Ti(-2) + Nb_Ti(+1) → Mg_Ti–Nb_Ti(-1)", "binding_eV": {"HSE06": 0.22}}], "between_neutral_defects_in_HSE06": {"binding_eV": {"HSE06": 2.53}, "with_their_carriers_in_the_crystal": ["Nb_Ti(+1)"]}}, "stable_charges_in_HSE06": [2, 1, -1], "charge_transition_levels": [{"transition": "(+2/+1)", "above_valence_band_eV": {"HSE06": 0.76, "r2SCAN": -0.07, "r2SCAN_in_the_large_cell": -0.03}, "below_conduction_band_in_HSE06_eV": 2.89}, {"transition": "(+1/-1)", "above_valence_band_eV": {"HSE06": 1.02, "r2SCAN": 0.23, "r2SCAN_in_the_large_cell": 0.24}, "below_conduction_band_in_HSE06_eV": 2.63}], "levels_of_metastable_charges_between": [{"transition": "(+1/0)", "above_valence_band_eV": {"HSE06": 1.16, "r2SCAN": 0.27}, "below_conduction_band_in_HSE06_eV": 2.49}, {"transition": "(0/-1)", "above_valence_band_eV": {"HSE06": 0.89, "r2SCAN": 0.19}, "below_conduction_band_in_HSE06_eV": 2.76}], "parts_alone": {"Mg_Ti": {"stable_charges_in_HSE06": [2, 1, 0, -2], "charge_transition_levels": [{"transition": "(+2/+1)", "above_valence_band_eV": {"HSE06": 0.56, "r2SCAN": -0.06}, "below_conduction_band_in_HSE06_eV": 3.09}, {"transition": "(+1/0)", "above_valence_band_eV": {"HSE06": 0.79, "r2SCAN": 0.1, "r2SCAN_in_the_large_cell": 0.11}, "below_conduction_band_in_HSE06_eV": 2.86}, {"transition": "(0/-2)", "above_valence_band_eV": {"HSE06": 1.11, "r2SCAN": 0.26, "r2SCAN_in_the_large_cell": 0.27}, "below_conduction_band_in_HSE06_eV": 2.54}], "levels_of_metastable_charges_between": [{"transition": "(0/-1)", "above_valence_band_eV": {"HSE06": 1.3, "r2SCAN": 0.29, "r2SCAN_in_the_large_cell": 0.29}, "below_conduction_band_in_HSE06_eV": 2.35}, {"transition": "(-1/-2)", "above_valence_band_eV": {"HSE06": 0.93, "r2SCAN": 0.23, "r2SCAN_in_the_large_cell": 0.24}, "below_conduction_band_in_HSE06_eV": 2.72}]}, "Nb_Ti": {"stable_charges_in_HSE06": [1], "charge_transition_levels": []}}, "states": [{"method": "HSE06", "charge": 2, "stable_for_fermi_levels_eV": [0.0, 0.76], "net_spin_μB": 1, "structure": "One Mg lies on a 6-fold site of Ti, with 6 O at 1.96 to 2.47 Å. One Nb lies on a 6-fold site of Ti, with 6 O at 1.87 to 2.06 Å. Those two atoms are 3.70 Å apart. Of the host's other atoms, these have drawn together: O–O from 2.46 to 1.47 Å. Of the host's other atoms, these have drawn apart: Ti–O from 1.93 to 2.71 Å. Its largest moments, in μB, are 0.89 on O.", "energy_eV": {"HSE06": -1476.986}, "of_which_Kumagai_Oba_correction_eV": 0.108, "nearest_atoms": ["Mg -0.01 -1.85 0.00", "Nb 0.01 1.85 0.00", "O 0.00 0.05 -0.48", "O 1.91 1.86 0.44", "O 0.01 3.75 -0.47", "O -1.91 1.86 0.43", "O 0.00 1.82 2.00", "O 1.94 -2.01 0.49", "O -1.96 -2.00 0.49", "O -0.01 -1.89 -2.04", "O 0.00 1.89 -2.05", "O -0.01 -1.94 2.17", "O 0.01 -4.22 -0.68"], "next_state_found": {"method": "HSE06", "higher_by_eV": {"HSE06": 0.48}, "net_spin_μB": 1, "structure": "One Mg lies on a 6-fold site of Ti, with 5 O at 1.93 to 2.13 Å. One Nb lies 0.37 Å from a 6-fold site of Ti, with 6 O at 1.81 to 2.08 Å. Those two atoms are 3.28 Å apart. Of the host's other atoms, these have drawn together: O–O from 2.46 to 1.48 Å. Of the host's other atoms, these have drawn apart: Ti–O from 1.93 to 2.67 Å. Its largest moments, in μB, are 0.89 on O."}}, {"method": "HSE06", "charge": 1, "stable_for_fermi_levels_eV": [0.76, 1.02], "net_spin_μB": 0, "structure": "One Mg lies on a 6-fold site of Ti, with 6 O at 1.97 to 2.33 Å. One Nb lies on a 6-fold site of Ti, with 6 O at 1.86 to 2.06 Å. Those two atoms are 3.06 Å apart. Of the host's other atoms, these have drawn together: O–O from 2.79 to 1.45 Å. Of the host's other atoms, these have drawn apart: Ti–O from 1.93 to 2.63 Å.", "energy_eV": {"HSE06": -1476.23}, "of_which_Kumagai_Oba_correction_eV": 0.021, "nearest_atoms": ["Mg -0.96 -0.03 -1.19", "Nb 0.96 0.03 1.19", "O -0.88 0.02 0.91", "O 1.08 0.04 -0.75", "O 1.06 1.93 1.66", "O 1.05 -1.88 1.68", "O -2.86 0.01 -0.67", "O -0.67 -1.99 -1.63", "O 2.96 0.03 0.82", "O -0.88 1.92 -1.76", "O 1.05 0.03 3.25", "O -1.60 -0.37 -3.41"], "next_state_found": {"method": "HSE06", "higher_by_eV": {"HSE06": 0.07}, "net_spin_μB": 0, "structure": "One Nb lies on a 6-fold site of Ti, with 6 O at 1.88 to 2.04 Å. One Mg lies on a 6-fold site of Ti, with 6 O at 1.98 to 2.48 Å. Those two atoms are 3.75 Å apart. Of the host's other atoms, these have drawn together: O–O from 2.79 to 1.44 Å. Of the host's other atoms, these have drawn apart: Ti–O from 1.93 to 2.67 Å."}}, {"method": "HSE06", "charge": 0, "stable_for_fermi_levels_eV": null, "net_spin_μB": 1, "structure": "One Mg lies on a 6-fold site of Ti, with 6 O at 2.01 to 2.15 Å. One Nb lies on a 6-fold site of Ti, with 6 O at 1.86 to 2.06 Å. Those two atoms are 3.04 Å apart. Its largest moments, in μB, are 0.89 on O.", "energy_eV": {"HSE06": -1475.075}, "of_which_Kumagai_Oba_correction_eV": 0}, {"method": "HSE06", "charge": -1, "stable_for_fermi_levels_eV": [1.02, 3.65], "net_spin_μB": 0, "structure": "One Mg lies on a 6-fold site of Ti, with 6 O at 2.01 to 2.11 Å. One Nb lies on a 6-fold site of Ti, with 6 O at 1.86 to 2.06 Å. Those two atoms are 3.04 Å apart.", "energy_eV": {"HSE06": -1474.187}, "of_which_Kumagai_Oba_correction_eV": 0.021, "nearest_atoms": ["Mg 0.00 0.93 1.20", "Nb 0.00 -0.93 -1.20", "O 0.00 0.91 -0.91", "O 0.00 -1.07 0.74", "O -1.90 -1.02 -1.67", "O 1.90 -1.02 -1.67", "O 1.96 0.90 1.64", "O -1.96 0.90 1.64", "O 0.00 2.88 0.70", "O 0.00 -2.93 -0.82", "O 0.00 -1.02 -3.25", "O 0.00 0.91 3.28"], "next_state_found": {"method": "HSE06", "higher_by_eV": {"HSE06": 0.04}, "net_spin_μB": 0, "structure": "One Nb lies on a 6-fold site of Ti, with 6 O at 1.87 to 2.03 Å. One Mg lies on a 6-fold site of Ti, with 6 O at 2.00 to 2.11 Å. Those two atoms are 3.78 Å apart."}}], "search": {"charges_tried": [-3, -2, -1, 0, 1, 2, 3], "r2SCAN_relaxations_in_the_small_cell": 329, "r2SCAN_relaxations_in_the_main_cell": 36, "HSE06_relaxations": 35}, "host_crystal": {"lattice": "relaxed in r²SCAN", "primitive_cell_Å": ["-3.7778 0.0000 0.0000", "0.0000 -3.7778 0.0000", "1.8889 1.8889 4.7916"], "atoms_Å": ["Ti 0.0000 -0.9445 1.1979", "Ti -1.8889 -0.9445 3.5937", "O 0.0000 -2.8334 0.7885", "O -1.8889 0.9445 4.0031", "O 0.0000 -0.9445 3.1843", "O -1.8889 -0.9445 1.6073"], "static_permittivity_in_r2SCAN_xx_yy_zz": [57.0, 57.0, 27.0], "supercells": {"small": {"atoms": 72, "nearest_image_Å": 9.6}, "main": {"atoms": 162, "nearest_image_Å": 12.8, "matrix": [[2, -1, 2], [1, -2, -2], [4, 1, 1]], "k_point": [0.23, -0.23, -0.208]}, "large": {"atoms": 324, "nearest_image_Å": 16.5}}}, "notes_on_the_results": {"notes_with_values_in_HSE06_unless_they_name_another_method": ["Mg_Ti–Nb_Ti(+2) has more bonds between the host's anions than at -1, so its further holes may be held by the rearranged host as much as by the defect.", "Mg_Ti–Nb_Ti(+1) has more bonds between the host's anions than at -1, so its further holes may be held by the rearranged host as much as by the defect.", "Mg_Ti–Nb_Ti(+2) has a state in which atoms of the host have joined or left their sites to take the further holes, which isn't counted. It would lie under the less positive charges for a Fermi level below 1.08 eV. The state that is given lies 0.46 eV above it.", "Mg_Ti–Nb_Ti(+3) has a state in which atoms of the host have joined or left their sites to take the further holes, which isn't counted. It would lie under the less positive charges for a Fermi level below 0.93 eV.", "Mg_Ti(+2) has more bonds between the host's anions than at -2, so its further holes may be held by the rearranged host as much as by the defect.", "Mg_Ti(+1) has more bonds between the host's anions than at -2, so its further holes may be held by the rearranged host as much as by the defect.", "Mg_Ti(+1) has a state in which atoms of the host have joined or left their sites to take the further holes, which isn't counted. It would lie under the less positive charges for a Fermi level below 1.26 eV. The state that is given lies 0.76 eV above it.", "Mg_Ti(+2) has a state in which atoms of the host have joined or left their sites to take the further holes, which isn't counted. It would lie under the less positive charges for a Fermi level below 1.14 eV. The state that is given lies 1.00 eV above it.", "Mg_Ti(+3) has a state in which atoms of the host have joined or left their sites to take the further holes, which isn't counted. It would lie under the less positive charges for a Fermi level below 1.11 eV.", "Mg_Ti(+4) has a state in which atoms of the host have joined or left their sites to take the further holes, which isn't counted. It would lie under the less positive charges for a Fermi level below 0.94 eV.", "Nb_Ti(+3) has a state in which atoms of the host have joined or left their sites to take the further holes, which isn't counted. It would lie under the less positive charges for a Fermi level below 0.75 eV.", "In HSE06 the host traps a hole by itself, 0.51 eV from the band's edge, so a further one that a defect holds no more than 0.05 eV deeper isn't counted."]}, "run_times": ["search of many r²SCAN relaxations, four at a time, in the small cell, 11 runs (72 atoms): 583 to 2,057 s each on 16 vCPUs (AMD EPYC).", "r²SCAN relaxation, in the main cell, 37 runs: 55 to 657 s each on 8 vCPUs (AMD EPYC, Intel Xeon).", "HSE06 band edges, in the primitive cell (6 atoms): 9 s on 32 vCPUs (AMD EPYC).", "r²SCAN band edges, in the primitive cell, 2 runs (6 atoms): 6 to 23 s each on 32 vCPUs (AMD EPYC).", "HSE06 relaxation, in the main cell, 36 runs: 6 to 29 s each on one H100.", "r²SCAN relaxation, in the large cell, 4 runs: 5 to 14 s each on one H100."]}